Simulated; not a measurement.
{"formula": "CsBaTaS4", "space_group": "P2_1/m", "property": "band gap under pressure", "method": {"name": "r²SCAN+rVV10, from cells of slightly less and more volume with the shape and atoms relaxed, at 0 K", "program": "dft", "known_error": "In our tests of r²SCAN on nine mostly stiff crystals without moments, the gap's dE/d ln V was on average 1.0 eV from the measured one and its dE/dP 7 meV per GPa, though a soft crystal's error per GPa can be many times that."}, "notes": ["The slopes leave out spin–orbit coupling, which can change them.", "The remaining notes are on the crystal's structure and ground state.", "The gap in r²SCAN+rVV10 is typically 20 to 30% too narrow, by our tests."], "caution": "Some of these results are doubtful; see the notes after them.", "structure": {"cell": {"a": 7.05, "b": 7.027, "c": 9.636, "beta": 108.9}, "sites": [["Cs", "2e", 0.1905, 0.25, 0.4234], ["Ba", "2e", 0.2734, 0.25, 0.96], ["Ta", "2e", 0.6919, 0.25, 0.8037], ["S", "2e", 0.8705, 0.25, 0.0473], ["S", "2e", 0.9006, 0.25, 0.6675], ["S", "4f", 0.5144, 0.006, 0.2421]], "relaxed_in": "r²SCAN+rVV10", "starting_structure": "a calculated one from the Alexandria database"}, "values": {"gap_slope_with_pressure_meV_per_GPa": -23.5, "gap_slope_with_log_volume_eV": 0.21, "least_direct_gap_slope_with_log_volume_eV": -1.49, "hydrostatic_bulk_modulus_GPa": 9.0}, "ground_state": {"method": "r²SCAN+rVV10", "program": "dft", "energy_above_hull_meV_per_atom": 22, "band_gap_eV": 2.98, "band_gap_with_spin_orbit_eV": 2.98, "magnetic_order": "none"}, "notes_on_the_results": {"notes": ["With 0.5% less and more volume (steps of 0.005 in ln V), and the shape and atoms relaxed, the pressure changes by +0.043 and −0.047 GPa, which is a bulk modulus of 9.0 GPa. Each 1% of volume changes a by 1.16%, b by 0.07% and c by −0.48%, and the angles too.", "The r²SCAN+rVV10 gap changes by −1.3 meV when squeezed and by +0.8 meV when stretched, so dE/d ln V is 0.21 eV and dE/dP is −23.5 meV per GPa.", "The least direct gap changes by +7.4 meV when squeezed and by −7.4 meV when stretched, so its dE/d ln V is −1.49 eV and its dE/dP is 164.6 meV per GPa.", "The usual steps of 2%, with a looser tolerance on the forces, were set aside, since their pressures changed unevenly. That may be the crystal's own response, in which case these results hold only for small changes of volume, or it may be numerical, as where a run ends in a higher electronic state.", "A slope of under 1 eV in the volume is within the method's error, so even its sign is unsure.", "The three cells that give the values were all relaxed in the DFT code. The run times, inputs and messages also cover those of the larger steps.", "The remaining notes are on the crystal's structure and ground state.", "The crystal lies 22 meV per atom above another structure of this formula, one built by analogy with a form of RbBaTaS₄, in space group Pnma."]}, "run_times": {"this_property": ["r²SCAN+rVV10 relaxation in a fixed cell, 9 runs (14 atoms, 90 k-points): from 10 s (1 step) to 37 s (5 steps) on 16 vCPUs (Intel Xeon), summing to 3.8 min.", "r²SCAN+rVV10 single point with band energies, 3 runs (14 atoms, 24 k-points): from 8 s to 16 s (both of those: bands at 39 k-points) on 16 vCPUs (Intel Xeon), summing to 36 s.", "r²SCAN+rVV10 relaxation in a fixed cell, 5 runs (14 atoms, 90 k-points): from 51 s to 2.6 min (both of those: 4 steps) on 4 vCPUs (Intel Xeon), summing to 9.8 min.", "r²SCAN+rVV10 single point with band energies, 3 runs (14 atoms, 24 k-points, bands at 39 k-points): 37 to 53 s each on 4 vCPUs (Intel Xeon), summing to 2.2 min.", "Together these used 2.0 vCPU-hours."]}}